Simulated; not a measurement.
{"formula": "BaCaAs2", "space_group": "P-6m2", "property": "surface energy and band edges", "of": {"face": "(1 0 -1 1)", "terminations": ["half a plane of As, with Ca at 1.62 Å beneath it as cut", "half a plane of As, with Ba at 1.26 Å beneath it as cut"]}, "method": {"name": "r²SCAN+rVV10 on a slab, with HSE06 for the band edges that are marked so", "program": "dft", "known_error": "In our tests on ten faces, ionisation energies were on average 0.4 eV off in HSE06 and 0.8 in r²SCAN, and up to 1.1 and 1.7 too low (MgO), and seven faces' affinities 0.3 and 0.4 eV off on average, and up to 0.9 and 1.2; the surface energy is untested."}, "notes": ["The band edges given are the crystal's own.", "Broken As–As bonds may be left dangling, and a face that rebonds can have a far lower energy and other band edges.", "The surface stress is rough: in our test on one face of a metal, it went from 0.8 to 1.9 N/m with the mesh and the thickness.", "The cut leaves half of one plane on each side, and a face that ends in a whole plane can have very different values.", "The cut breaks 6.9 Ba–As (3.35 Å), 6.9 Ca–As (3.02 Å) and 1.4 As–As (2.52 Å) bonds per nm², for the two new faces together.", "The slab's two sides differ, so its energy and stress are their means, and any pair of numbers is in the order of the terminations.", "The slab is bare and stoichiometric. A learned potential (PET-OMat) chose its cut and starting positions, from which r²SCAN+rVV10 relaxed it, with its middle held. A reconstruction may have been missed."], "caution": "Some of these results are doubtful; see the notes after them.", "values": {"mean_surface_energy_J_per_m2": 0.85, "ionisation_energy_eV": [3.77, 3.63], "electron_affinity_eV": [3.58, 3.44], "ionisation_energy_hse06_eV": [3.86, 3.73], "electron_affinity_hse06_eV": [3.34, 3.21], "work_function_eV": [3.74, 3.6], "mean_tensile_surface_stress_averaged_over_directions_N_per_m": 0.0, "outer_atoms_move_out_from_slab_middle_A": [{"As": -0.7}, {"As": -0.32}]}, "structure": {"cell": {"a": 4.751, "c": 6.362}, "sites": [["Ba", "1a", 0, 0, 0], ["Ca", "1d", "1/3", "2/3", 0.5], ["As", "2i", "2/3", "1/3", 0.3019]], "relaxed_in": "r²SCAN+rVV10", "starting_structure": "a calculated one from the Open Quantum Materials Database", "slab": {"atoms": 56, "thickness_A": 24.2, "surface_cell": {"a": 7.94, "b": 9.5, "gamma": 107.4}}}, "ground_state": {"method": "r²SCAN+rVV10", "program": "dft", "energy_above_hull_meV_per_atom": 2, "magnetic_order": "none"}, "notes_on_the_results": {"notes": ["Relaxing forms new As–As bonds of 2.44 Å in place of severed ones.", "It moves As atoms by up to 1.0 Å, so the values are of a face that has rearranged, and may no longer end as it was cut.", "The slab has no gap, because its faces have states of their own or charge passes between them. Moments or a larger reconstruction could open a gap and lower the energy.", "HSE06 was run on a mesh that is coarse for a slab with no gap, so its band edges are less sure.", "Another cut of this face, which the learned potential puts about as low or lower, wasn't calculated to the end or failed a check.", "The remaining notes are on the crystal's structure and ground state.", "In r²SCAN+rVV10, a gap as narrow as this crystal's is often half the real one, or less."]}, "run_times": {"this_property": ["The learned potential PET-OMat, first guess at the structure, which DFT may not use (4 atoms): 8 s on 4 vCPUs (Intel Xeon).", "The learned potential PET-OMat, screening and relaxations of candidate slabs, 3 runs (at most 128 atoms): from 24 s (1 face) to 1.9 min (12 faces) on 16 vCPUs (AMD EPYC), summing to 3.2 min.", "r²SCAN+rVV10 single point, 11 runs: from 19 s (24 atoms, 30 k-points, cell with vacuum) to 4.7 min (56 atoms, 42 k-points, cell with vacuum) on 16 vCPUs (AMD EPYC), summing to 18 min.", "r²SCAN+rVV10 single point, 9 runs: from 11 s (4 atoms, 270 k-points) to 68 s (4 atoms, 1,596 k-points) on 4 vCPUs (AMD EPYC), summing to 4.5 min.", "r²SCAN+rVV10 relaxation in a fixed cell, 7 runs (cell with vacuum): from 18 s (16 atoms, 15 k-points, 5 steps) to 3.2 min (56 atoms, 20 k-points, 5 steps) on 16 vCPUs (AMD EPYC), summing to 8.0 min.", "r²SCAN+rVV10 single point with band energies, 2 runs (24 atoms, bands at 22 k-points, cell with vacuum): 44 s (30 k-points) and 53 s (24 k-points) on 16 vCPUs (AMD EPYC).", "r²SCAN+rVV10 single point with band energies (4 atoms, 180 k-points, bands at 1 k-point): 6 s on 4 vCPUs (AMD EPYC).", "HSE06 single point with band energies (4 atoms, 180 k-points, bands at 2 k-points): 14 s on 16 vCPUs (AMD EPYC).", "HSE06 single point, 3 runs (cell with vacuum): from 43 s (16 atoms, 8 k-points) to 3.3 min (40 atoms, 9 k-points) on 16 vCPUs (AMD EPYC), summing to 4.8 min.", "Together these used 9.8 vCPU-hours.", "These runs were for 4 cuts of its faces together."]}}